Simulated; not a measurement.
{"formula": "Y3AlS6", "space_group": "Cmc2_1", "property": "dielectric response", "method": {"name": "r²SCAN perturbation theory, at 0 K", "program": "dft", "known_error": "In our tests against measurements, in r²SCAN, electronic permittivities of main-group and closed-shell compounds were typically 4% too high (65 crystals), and static ones under 20 were 4% off (85, mostly measured at room temperature)."}, "notes": ["The indices and the reflectance, at normal incidence, hold well below the gap and above the vibrations, and the polarisability is by Clausius and Mossotti's relation. A single permittivity is a mean over directions, and the single index and the reflectance follow from the mean electronic permittivity. The principal indices are listed lowest first, and the birefringence is their spread.", "Tensors have x along a and y in the plane of a and b, and a Born tensor is that of the atom at its site's listed position, with a row for each direction of the field. An element's sites are numbered in the structure's order.", "The listed frequencies are harmonic, at Γ and transverse, with each degenerate set given once. Stability away from Γ wasn't calculated.", "The static permittivity is for a cell that keeps its shape, so it leaves out any part from a piezoelectric strain.", "The remaining notes are on the crystal's structure and ground state.", "The gap in r²SCAN is typically 20 to 30% too narrow, by our tests."], "structure": {"cell": {"a": 10.691, "b": 13.279, "c": 6.44}, "sites": [["Y", "4a", 0, 0.0988, 0], ["Y", "8b", 0.1846, 0.3997, 0.0864], ["Al", "4a", 0, 0.2995, 0.6271], ["S", "4a", 0, 0.2837, 0.2795], ["S", "4a", 0, 0.4575, 0.7654], ["S", "8b", 0.1627, 0.0296, 0.2924], ["S", "8b", 0.1635, 0.2333, 0.7988]], "relaxed_in": "r²SCAN", "starting_structure": "a calculated one from the Alexandria database"}, "values": {"static_permittivity": 12.4, "electronic_permittivity": 5.68, "ionic_permittivity": 6.73, "refractive_index": 2.38, "principal_refractive_indices": [2.356, 2.393, 2.4], "birefringence": 0.044, "reflectance_below_the_gap": 0.167, "electronic_polarisability_Å3_per_formula_unit": 33.2, "static_permittivity_tensor": [[13.0, 0, 0], [0, 12.0, 0], [0, 0, 12.3]], "electronic_permittivity_tensor": [[5.76, 0, 0], [0, 5.55, 0], [0, 0, 5.73]], "born_charges_e": [{"site": "Y1", "mean": 3.61, "tensor": [[3.77, 0, 0], [0, 3.52, -0.31], [0, -0.19, 3.56]]}, {"site": "Y2", "mean": 3.8, "tensor": [[4.06, 0.34, 0.18], [0.16, 3.66, -0.05], [0.09, -0.03, 3.69]]}, {"site": "Al", "mean": 2.54, "tensor": [[2.21, 0, 0], [0, 2.3, -0.21], [0, 0.02, 3.11]]}, {"site": "S1", "mean": -2.27, "tensor": [[-1.96, 0, 0], [0, -2.0, 0.05], [0, 0.11, -2.85]]}, {"site": "S2", "mean": -2.27, "tensor": [[-2.3, 0, 0], [0, -2.41, 0.3], [0, 0.34, -2.1]]}, {"site": "S3", "mean": -2.44, "tensor": [[-2.72, -0.08, -0.45], [0.01, -1.98, -0.14], [-0.22, -0.1, -2.62]]}, {"site": "S4", "mean": -2.17, "tensor": [[-2.2, 0.29, 0.09], [0.41, -2.39, -0.24], [0.24, -0.22, -1.93]]}], "infrared_active_frequencies_cm-1": [86, 89, 95, 102, 109, 120, 123, 136, 139, 142, 143, 169, 169, 176, 176, 184, 199, 205, 209, 209, 216, 220, 226, 228, 229, 230, 238, 244, 252, 252, 264, 268, 275, 298, 303, 329, 347, 350, 351, 410, 424, 428, 455, 465], "permittivity_that_each_adds": [0.02, 0.04, 0.05, 0.05, 0.02, 0.02, 0.16, 0.06, 0.39, 0.42, 0.14, 0.46, 0.0, 0.0, 0.31, 0.25, 0.01, 0.0, 0.1, 0.32, 0.07, 0.64, 0.24, 0.43, 0.03, 0.36, 0.39, 0.36, 0.02, 0.06, 0.37, 0.0, 0.16, 0.03, 0.08, 0.09, 0.0, 0.08, 0.0, 0.17, 0.0, 0.16, 0.17, 0.0], "other_optical_frequencies_cm-1": [89, 96, 118, 124, 144, 181, 201, 222, 230, 235, 261, 335, 442], "highest_polar_longitudinal_frequency_cm-1": 484}, "ground_state": {"method": "r²SCAN", "program": "dft", "energy_above_hull_meV_per_atom": 0, "magnetic_order": "none"}, "notes_on_the_results": {"notes": ["Of the 6.73 that the ions add to the mean permittivity, 0.64 comes from the vibration at 220 cm⁻¹ (kinetic energy 83% S and 17% Y). The lowest vibration that adds 0.1 or more is at 123 cm⁻¹ (42% Y, 41% S and 17% Al), and adds 0.16. The polar vibrations' mean frequency, weighted by what each adds and taken over inverse squares, is 192 cm⁻¹.", "The lowest optical vibration's kinetic energy is 66% Y and 33% S, and the highest one's 64% Al and 35% S."]}, "run_times": {"this_property": ["r²SCAN DFPT Γ-point phonons, permittivity and Born charges with their ground state (20 atoms, 48 k-points, further k-points of its own for the field's response): 93 s on 16 vCPUs (AMD EPYC)."]}}